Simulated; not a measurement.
{"formula": "AgCuRhO4", "space_group": "Imma", "property": "magnetic ground state among collinear orders", "method": {"name": "r²SCAN+U (U = 3 eV on Cu)", "program": "dft", "known_error": "It can choose the wrong order, or give one to a crystal that really has none, and on three antiferromagnets of divalent Cu in our tests, r²SCAN with a U made the strongest coupling 1.3 to 1.9 times the measured one. Its competing phases and elements may have used any of our builds. Put on one zero, their energies agreed within 0.13 meV per atom in nine of ten, but about one magnetic run in fifty ended in another state."}, "notes": ["The moments are spins alone, and a site's is that within a sphere whose radius is about 0.4 of its atom's shortest bond. That holds only a third to three quarters of a 4d or 5d ion's spin.", "A label such as O2 counts that element's sites, in the structure's order."], "caution": "Some of these results are doubtful; see the notes after them.", "structure": {"cell": {"a": 5.657, "b": 6.086, "c": 9.74}, "sites": [["Ag", "4e", 0, 0.25, 0.6648], ["Cu", "4c", 0.25, 0.25, 0.25], ["Rh", "4a", 0, 0, 0], ["O", "8h", 0, 0.0444, 0.203], ["O", "8i", 0.2212, 0.25, 0.9904]], "relaxed_in": "r²SCAN+U (U = 3 eV on Cu)", "starting_structure": "a calculated one from the Alexandria database"}, "values": {"magnetic_order": "ferrimagnetic", "kind_of_order_is_decided_in_this_method": true, "net_moment_μB_per_formula_unit": 1.0, "magnetisation_T": 0.14, "site_moments_μB": {"Ag": 0.19, "Cu": -0.5, "Rh": 0.61, "O2": 0.25}, "spin_polarisation_at_fermi_level_percent": -90, "list_of_orders": [{"order": "the ground state's order (spins opposed in none of the Cu–Cu pairs at 2.83 Å, all of the Cu–Rh pairs at 3.20 Å and none of the Cu–Cu pairs at 5.74 Å)", "energy_meV_per_magnetic_atom": 0}, {"order": "spins opposed in half of the Cu–Cu pairs at 2.83 Å, 3/4 of the Cu–Rh pairs at 3.20 Å and half of the Cu–Cu pairs at 5.74 Å", "energy_meV_per_magnetic_atom": 17.7}, {"order": "spins opposed in all of the Cu–Cu pairs at 2.83 Å, half of the Cu–Rh pairs at 3.20 Å and all of the Cu–Cu pairs at 5.74 Å (0.5 μB on Rh)", "energy_meV_per_magnetic_atom": 22}]}, "ground_state": {"method": "r²SCAN+U", "program": "dft", "energy_above_hull_meV_per_atom": 68}, "notes_on_the_results": {"notes": ["By their coarse meshes of k-points, the list's energies can be several meV off.", "The polarisation is averaged over about 0.1 eV, and is negative since it favours the minority spin.", "Spins are parallel out to 3.04 Å, and opposed in all of the Cu–Rh pairs at 3.20 Å.", "This is the lowest state found from 21 collinear starts. The list's distances and energies, per Cu or Rh atom, are from rougher runs with fewer k-points, on the structure relaxed from parallel spins. Some spins of a parallel start turned over by themselves, so there is no relaxed parallel state to compare with. The list leaves out further states, from +24 up.", "The electrons with a U may settle in several states, and this is the lowest that a search found in this cell. A run that starts from free atoms' orbitals, with high parallel spins, ends instead in another metallic state. That lies 5 meV per atom above the lowest state that a search of the orbitals finds, with both on a starting guess that a learned potential had relaxed and DFT hadn't.", "The majority spin has a gap of 1.20 eV, with the Fermi level within 0.05 eV of its lower edge.", "The crystal comes out as a metal with its U, which suits insulators: a U favours moments, and an order of charges or orbitals that would open a gap can be missed.", "The ground state leaves out spin–orbit coupling, which is strong on Rh, and can change or remove the moments, and with them the order and any gap."]}}